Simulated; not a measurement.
{"formula": "CoInTiS3", "space_group": "P2_1/m", "property": "surface energy and band edges", "of": {"face": "(0 0 1)", "termination": "S, with TiS at 0.41 Å beneath it as cut"}, "method": {"name": "r²SCAN on a slab, with HSE06 for the band edges that are marked so", "program": "dft", "known_error": "Magnets with a gap are untested, and on ten faces of other crystals ionisation energies were on average 0.8 eV too low in r²SCAN and 0.4 eV off in HSE06, and up to 1.7 and 1.1 too low."}, "notes": ["The slab was started in the crystal's magnetic order, and no other was tried at the face.", "Layers, chains or molecules can stay where the learned potential left them, with forces under the limit, so the outer atoms' moves are unsure.", "The moments are sizes, for each element's outermost atoms, however deep those lie. Each is within a sphere whose radius is about 0.4 of its atom's shortest bond, so a change in that bond at the face changes the value by that alone.", "The cut breaks 7.4 Ti–S (2.54 Å) bonds per nm², for the two new faces together.", "The slab's atoms weren't shaken in DFT, so any distortion that orders the orbitals at the face may have been missed. In our tests with a U on six faces whose ions have a choice of orbitals, shaking lowered two surface energies, by 12 and 23%.", "The slab is bare and stoichiometric. A learned potential (PET-OMat) chose its cut and starting positions, from which r²SCAN relaxed it, with its middle held. A reconstruction may have been missed.", "The remaining notes are on the crystal's structure and ground state.", "A non-collinear magnetic order, of which none was calculated, may be lower.", "r²SCAN's large moments can open a gap in a chalcogenide or pnictide of Fe, Co or Ni that is really a metal, as FeSe is, though a real gap may also be over twice as wide.", "r²SCAN can choose the wrong magnetic order, or give one to a crystal that really has none.", "r²SCAN puts the magnetic metals Cr, Fe and Co too low in energy beside many of their compounds, so this crystal's energy above the hull may be too high."], "caution": "The crystal's structure or ground state is in some doubt; see the notes after the results.", "values": {"surface_energy_J_per_m2": 0.32, "ionisation_energy_eV": 5.34, "electron_affinity_eV": 4.78, "ionisation_energy_hse06_eV": 5.71, "electron_affinity_hse06_eV": 4.59, "gap_at_face_eV": 0.55, "tensile_surface_stress_averaged_over_directions_N_per_m": 0.7, "outer_atoms_move_out_from_slab_middle_A": {"S": 0.18}, "moment_within_spheres_of_topmost_atoms_μB": {"Co": 1.71}, "their_moment_within_spheres_in_the_crystal_μB": {"Co": 1.73}}, "structure": {"cell": {"a": 7.755, "b": 3.497, "c": 10.031, "beta": 115.28}, "sites": [["Co", "2e", 0.0627, 0.25, 0.1158], ["In", "2e", 0.3269, 0.25, 0.7814], ["Ti", "2e", 0.7115, 0.25, 0.6643], ["S", "2e", 0.0783, 0.25, 0.3425], ["S", "2e", 0.5457, 0.25, 0.3847], ["S", "2e", 0.7686, 0.25, 0.9173]], "relaxed_in": "r²SCAN", "starting_structure": "a calculated one from the Alexandria database", "slab": {"atoms": 36, "thickness_A": 27.2, "surface_cell": {"a": 3.5, "b": 7.75, "gamma": 90.0}}}, "ground_state": {"method": "r²SCAN", "program": "dft", "energy_above_hull_meV_per_atom": 73, "magnetic_order": "antiferromagnetic"}, "notes_on_the_results": {"notes": ["The remaining notes are on the crystal's structure and ground state.", "The crystal's relaxation moved far from the starting structure."]}, "run_times": {"this_property": ["The learned potential PET-OMat, first guess at the structure, which DFT may not use (12 atoms): 10 s on 4 vCPUs (AMD EPYC).", "The learned potential PET-OMat, screening and relaxations of candidate slabs, 3 runs (at most 96 atoms): from 51 s (1 face) to 5.8 min (15 faces) on 16 vCPUs (AMD EPYC), summing to 8.0 min.", "r²SCAN relaxation in a fixed cell, 6 runs (spin-polarised, cell with vacuum): from 30 s (24 atoms, 21 k-points, 5 steps) to 3.2 min (60 atoms, 14 k-points, 6 steps) on 16 vCPUs (AMD EPYC), summing to 6.9 min.", "r²SCAN single point, 12 runs (spin-polarised): from 8 s (12 atoms, 126 k-points) to 94 s (60 atoms, 18 k-points, cell with vacuum) on 16 vCPUs, summing to 6.7 min.", "r²SCAN single point with band energies, 3 runs (spin-polarised, cell with vacuum): from 58 s (36 atoms, 27 k-points, bands at 23 k-points) to 3.1 min (36 atoms, 36 k-points, bands at 28 k-points) on 16 vCPUs, summing to 7.2 min.", "r²SCAN single point with band energies, 2 runs (12 atoms, bands at 1 k-point, spin-polarised): 32 s (30 k-points) and 60 s (72 k-points) on 4 vCPUs (Intel Xeon).", "HSE06 single point with band energies (12 atoms, 30 k-points, bands at 5 k-points, spin-polarised): 2.1 min on 16 vCPUs (Intel Xeon).", "HSE06 single point, 3 runs (spin-polarised, cell with vacuum): from 94 s (24 atoms, 10 k-points) to 7.0 min (36 atoms, 10 k-points) on 16 vCPUs, summing to 10 min.", "Together these used 11 vCPU-hours.", "These runs were for 3 cuts of its faces together."]}}